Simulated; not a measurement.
{"formula": "K2HfBr5Cl", "space_group": "I4mm", "property": "orbital make-up of the electronic states", "method": {"name": "r²SCAN+rVV10, with Löwdin's projections of the states", "program": "our DFT code", "known_error": "In our tests on 61 crystals, our DFT code and VASP agreed within 0.05 eV on a centre and 1 point on a share nine times in ten, but another choice of orbitals often changes a share by 10 to 60% of itself, and typically moves a centre by 0.1 eV, or by 0.3 for an early metal's d and 0.7 for a metal's p."}, "notes": ["Our DFT code projects the states on free atoms' orbitals, made orthogonal by Löwdin's method, and our own script averages over energy, so counts and shares are approximate.", "A shell's centre is the mean energy of the middle 80% of its filled states, over all its element's atoms, and its marks are the means around their 10% and 90% points. Its count includes its share of the bonds, so a formally empty shell has one too.", "Energies are from the valence-band top, and states are counted down to −17 eV. A shell may have gaps between its marks, so its centre is a mean and needn't be a level. Weight in a distant band can pull a mark far out, and the centre too.", "The shares of the highest filled and the lowest empty state are means over any states that are degenerate with them. Those within 0.3 eV can differ, since a flatter band nearby can outweigh that state.", "The rest of the states lies in shells that aren't named, such as most elements' outer s, or in no orbital, as between the atoms. Most metals' empty p shells aren't projected on, so their neighbours' counts and shares take in part of that weight.", "These states are calculated without spin–orbit coupling, which would split Br 4p and Hf 5d.", "The remaining notes are on the crystal's structure and ground state.", "The gap of a halide in r²SCAN+rVV10 is typically 25 to 35% too narrow, by our tests.", "With spin–orbit coupling a gap in r²SCAN+rVV10 is usually too narrow, so it needn't be nearer the real one than the gap without."], "values": {"filled_shells": {"K 3p": {"electrons_per_atom": 6.0, "centre_eV": -12.47, "lower_mark_eV": -12.5, "upper_mark_eV": -12.5}, "Hf 5d": {"electrons_per_atom": 2.5, "centre_eV": null, "lower_mark_eV": null, "upper_mark_eV": -1.8}, "Br 4p": {"electrons_per_atom": 5.5, "centre_eV": -1.53, "lower_mark_eV": -2.9, "upper_mark_eV": -0.4}, "Cl 3p": {"electrons_per_atom": 5.5, "centre_eV": -2.19, "lower_mark_eV": -3.4, "upper_mark_eV": -0.8}}, "shares_within_0.3_eV_of_the_valence_band_top_percent": {"Br 4p": 96, "Cl 3p": 3, "the rest": 1}, "shares_within_0.3_eV_of_the_conduction_band_bottom_percent": {"Hf 5d": 76, "Br 4p": 13, "Cl 3p": 2, "the rest": 9}, "shares_of_the_highest_filled_state_percent": {"Br 4p": 96, "Cl 3p": 3}, "shares_of_the_lowest_empty_state_percent": {"Hf 5d": 76, "Br 4p": 16, "the rest": 8}}, "structure": {"cell": {"a": 7.416, "c": 10.2}, "sites": [["K", "4b", 0, 0.5, 0], ["Hf", "2a", 0, 0, 0.2524], ["Br", "2a", 0, 0, -0.0022], ["Br", "8c", 0.2485, 0.2485, 0.249], ["Cl", "2a", 0, 0, 0.4903]], "relaxed_in": "r²SCAN+rVV10", "starting_structure": "a calculated one from the Alexandria database"}, "ground_state": {"method": "r²SCAN+rVV10", "program": "our DFT code", "energy_above_hull_meV_per_atom": 18, "magnetic_order": "none"}, "notes_on_the_results": {"notes": ["Part of Hf 5d lies far down, among the s bands, which pull its lower mark down to −12.5 eV, and can pull its centre too, which comes out at −3.40 eV, so neither is given as a value.", "The highest energy at which K 3p holds most of the states is −12.40 eV, and the next band begins 0.50 eV above that."]}, "run_times": {"this_property": ["Our DFT code, r²SCAN+rVV10 single point with density of states (9 atoms, 5×5×5 k-mesh, 11×11×11 k-mesh for the density of states): 31 s on 16 vCPUs (Intel Xeon)."]}}